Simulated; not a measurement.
{"formula": "KBaLaBr6", "space_group": "P-31c", "property": "electric field gradients and quadrupole couplings", "method": {"name": "r²SCAN+rVV10", "program": "dft", "known_error": "In our tests on 74 crystals, 83 quadrupole couplings of various elements lay typically 10% from the measured ones, and within 25% four times in five, though small ones can be far off."}, "notes": ["The gradients are for atoms at rest. Vzz is the tensor's principal value of largest size. A coupling is the size of eQVzz/h, for the isotope's tabulated quadrupole moment Q (Stone, IAEA, INDC(NDS)-0833, 2021).", "The remaining notes are on the crystal's structure and ground state.", "The gap of a halide in r²SCAN+rVV10 is typically 25 to 35% too narrow, by our tests."], "values": {"sites": {"K": {"Vzz_1e21_V_per_m2": 0.49, "asymmetry": 0.0, "isotope": "39K", "quadrupole_coupling_size_MHz": 0.707, "highest_NQR_line_MHz": 0.354}, "Ba": {"Vzz_1e21_V_per_m2": 4.09, "asymmetry": 0.0, "isotope": "137Ba", "quadrupole_coupling_size_MHz": 23.4, "highest_NQR_line_MHz": 11.7}, "La": {"Vzz_1e21_V_per_m2": 1.16, "asymmetry": 0.0, "isotope": "139La", "quadrupole_coupling_size_MHz": 5.76, "highest_NQR_line_MHz": 1.23}, "Br": {"Vzz_1e21_V_per_m2": 7.38, "asymmetry": 0.69, "Vzz_axis": "at 20° to its shortest bond (to La)", "isotope": "79Br", "quadrupole_coupling_size_MHz": 55.1, "highest_NQR_line_MHz": 29.6}}}, "structure": {"cell": {"a": 7.941, "c": 13.201}, "sites": [["K", "2c", "1/3", "2/3", 0.25], ["Ba", "2b", 0, 0, 0], ["La", "2d", "2/3", "1/3", 0.25], ["Br", "12i", 0.0273, 0.3609, 0.6243]], "relaxed_in": "r²SCAN+rVV10", "starting_structure": "a calculated one from the Alexandria database"}, "ground_state": {"method": "r²SCAN+rVV10", "program": "dft", "energy_above_hull_meV_per_atom": 108, "magnetic_order": "none"}, "notes_on_the_results": {"notes": ["By Löwdin's projections, Br's p orbital along the axis of Vzz holds 1.76 electrons, and the two across it 1.87 each on average. These counts move charge from anions to cations, so they compare only between sites with like neighbours, and to about 0.03 electron. In our tests an imbalance of under 0.2 electron followed the gradient poorly."]}, "run_times": {"this_property": ["r²SCAN+rVV10 single point with electric field gradients (18 atoms, 75 k-points): 22 s on 16 vCPUs (Intel Xeon).", "r²SCAN+rVV10 single point (18 atoms, 75 k-points): 27 s on 16 vCPUs (Intel Xeon).", "Together these used 13 vCPU-minutes."]}}